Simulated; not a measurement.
{"formula": "CuMnTe4", "space_group": "P2/m", "property": "magnetic moments under pressure", "method": {"name": "r²SCAN+rVV10, from cells of slightly less and more volume with the shape and atoms relaxed, at 0 K", "program": "dft", "known_error": "In our tests of r²SCAN on three strongly magnetic metals, the net moment's fall with pressure was within 12% of the measured one in two of them, but three times too small in YFe₂, and in 29 crystals whose d ln m/d ln V was 1 or more, another meta-GGA found no magnetic order in half, and typically differed by a factor of two in the rest."}, "notes": ["The values leave out spin–orbit coupling.", "The remaining notes are on the crystal's structure and ground state.", "r²SCAN+rVV10 can give a metal moments that are too large, or that the real one lacks, and can choose the wrong order."], "caution": "Some of these results are doubtful; see the notes after them.", "structure": {"cell": {"a": 5.572, "b": 3.956, "c": 7.104, "beta": 91.07}, "sites": [["Cu", "1a", 0, 0, 0], ["Mn", "1f", 0, 0.5, 0.5], ["Te", "2m", 0.3053, 0, 0.3672], ["Te", "2n", 0.2185, 0.5, 0.8475]], "relaxed_in": "r²SCAN+rVV10", "starting_structure": "a calculated one from the Alexandria database"}, "values": {"log_moment_slope_with_log_volume": null, "hydrostatic_bulk_modulus_GPa": null}, "ground_state": {"method": "r²SCAN+rVV10", "program": "dft", "energy_above_hull_meV_per_atom": 38, "magnetic_order": "ferromagnetic", "kind_of_order_is_decided_in_this_method": false}, "notes_on_the_results": {"notes": ["Under pressure the cell's shape doesn't follow smoothly, so the numbers that follow may be far off, and don't count as results. With 2% less and more volume (steps of 0.02 in ln V), and the shape and atoms relaxed, in the same magnetic order, the pressure changes by +3.92 and −1.82 GPa, which is a bulk modulus of 144 GPa. Each 1% of volume changes a by 0.91%, b by −0.04% and c by 0.17%, and the angles too. The integral of the spin density's size, which is 0.78 μB per atom, changes by +0.48% when squeezed and by +0.51% when stretched. Those make no single slope, as where the spin state changes. The squeezed side alone gives a d ln m/d ln V of −0.24 and the stretched side 0.26, and neither counts as a result.", "The remaining notes are on the crystal's structure and ground state.", "Another structure of this formula, one built by analogy with a form of CuMnSe₄, in space group P2_1/c, lies 17 meV per atom below the crystal.", "The magnetic order is undecided, since the lowest states are too close to rank with confidence."]}, "run_times": {"this_property": ["r²SCAN+rVV10 relaxation in a fixed cell, 9 runs (6 atoms, 540 k-points, spin-polarised): from 26 s (6 steps) to 52 s (5 steps) on 16 vCPUs (AMD EPYC), summing to 6.8 min."]}}